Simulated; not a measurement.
{"formula": "BaRhGe3", "space_group": "I4mm", "property": "surface energy and work function", "of": {"face": "(0 0 1)", "terminations": ["half a plane of Ba, with Ge at 0.97 Å beneath it as cut", "half a plane of Ba, with Rh at 1.55 Å beneath it as cut"]}, "method": {"name": "r²SCAN on a slab", "program": "dft", "known_error": "In our r²SCAN tests, work functions were 0.2 eV too low on average and up to 0.7 (37 faces of 16 crystals), and five elements' mean surface energies within 21% of measurement; compounds' are untested."}, "notes": ["The surface stress is rough: in our test on one face of a metal, it went from 0.8 to 1.9 N/m with the mesh and the thickness.", "The cut leaves half of one plane on each side, and a face that ends in a whole plane can have very different values.", "The cut breaks 29.1 Ba–Ge (3.35 to 3.45 Å), 12.1 Ba–Rh (3.56 to 3.60 Å) and 4.9 Rh–Ge (2.51 Å) bonds per nm², for the two new faces together.", "The slab's two sides differ, so its energy and stress are their means, and any pair of numbers is in the order of the terminations.", "The slab is bare and stoichiometric. A learned potential (PET-OMat) chose its cut and starting positions, from which r²SCAN relaxed it, with its middle held. A reconstruction may have been missed, and no other thickness was tried."], "values": {"mean_surface_energy_J_per_m2": 1.0, "work_function_eV": [2.14, 1.82], "mean_tensile_surface_stress_averaged_over_directions_N_per_m": 1.0, "outer_atoms_move_out_from_slab_middle_A": [{"Ba": -0.09}, {"Ba": -0.21}]}, "structure": {"cell": {"a": 4.54, "c": 10.292}, "sites": [["Ba", "2a", 0, 0, 0], ["Rh", "2a", 0, 0, 0.3497], ["Ge", "2a", 0, 0, 0.5938], ["Ge", "4b", 0, 0.5, 0.2481]], "relaxed_in": "r²SCAN", "starting_structure": "a calculated one from the Materials Project", "slab": {"atoms": 30, "thickness_A": 15.4, "surface_cell": {"a": 6.42, "b": 6.42, "gamma": 90.0}}}, "ground_state": {"method": "r²SCAN", "program": "dft", "energy_above_hull_meV_per_atom": 11, "magnetic_order": "none"}, "notes_on_the_results": {"notes": ["Another cut of this face gives 1.04 J/m², as the mean of its two sides."]}, "run_times": {"this_property": ["The learned potential PET-OMat, first guess at the structure, which DFT may not use (5 atoms): 8 s on 4 vCPUs (Intel Xeon).", "The learned potential PET-OMat, screening and relaxations of candidate slabs, 3 runs (at most 112 atoms): from 27 s (1 face) to 3.6 min (12 faces) on 16 vCPUs, summing to 4.8 min.", "r²SCAN relaxation in a fixed cell, 5 runs (cell with vacuum): from 21 s (15 atoms, 64 k-points, 5 steps) to 2.4 min (40 atoms, 30 k-points, 5 steps) on 16 vCPUs (AMD EPYC), summing to 5.3 min.", "r²SCAN single point, 7 runs: from 26 s (10 atoms, 1,053 k-points) to 4.8 min (40 atoms, 63 k-points, cell with vacuum) on 16 vCPUs, summing to 9.5 min.", "r²SCAN single point, 3 runs: from 46 s (15 atoms, 144 k-points, cell with vacuum) to 71 s (5 atoms, 2,304 k-points) on 4 vCPUs (AMD EPYC), summing to 2.9 min.", "Together these used 5.5 vCPU-hours.", "These runs were for 5 cuts of its faces together."]}}